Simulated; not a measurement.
{"material": "amorphous SiO₂/largely crystalline HfO₂ with an oxide layer of 75% Ti and 25% Ta", "family": "dipole layers between amorphous silica and largely crystalline hafnia", "design": {"dopant": "Ti", "codopant": "Ta", "share": 25}, "added_cations_1e14_per_cm2": {"Ta": 1.81, "Ti": 5.44}, "method": "Learned potentials made this structure. NEP89 quenched the two films, and PET-MAD relaxed them, and then, with every mass set to 25 u, melted the middle of the stack at 5000 K, held it at 3200 K for 4.5 ps, cooled it to 1400 K in 9 ps and then to 100 K, and relaxed it. r²SCAN at 500 eV (PAW, Γ point, dipole correction) then relaxed it for up to 12 steps, towards 0.12 eV/Å. Atoms tagged 0 stayed where the potentials put them, and those tagged 2 moved as one body. The undoped stacks' and crystalline oxides' values were calculated beforehand in the DFT code, with the same PAW files. A threshold shift is the vacuum step of a blank, which is the same stack with a layer of HfO₂, less this stack's.", "check_against_measurements": "This method missed its check: for six elements, differences between mean shifts were 0.32 V off, where 0.25 was allowed and predicting no change gives 0.44. That supports a large change's direction, and not its size. The other quantities are unchecked. Measured with Ti alone, in other stacks: about +0.25 V for 1 nm of its oxide (Maeng et al., Applied Physics Letters 96, 082905, 2010).", "limits": "There is no silicon channel, gate metal or fixed charge, and the layer was put at the interface by hand. The potentials have no explicit long-range electrostatics. PET-MAD's energies favour large dipoles more than r²SCAN's do, so it probably exaggerates differences between layers. The slab's free faces can set its gap. The melt's height is fixed by an assumed volume for each oxide, which the added thickness mostly repeats.", "note": "This is one small glass. Its step scatters from glass to glass by 0.6 to 1.2 V, depending on the layer, so only the mean of many is a prediction. A state's shares are as the DFT code divides it among the atoms, and another division would give other shares.", "zero_of_the_shifts": "The blank only adds HfO₂ to HfO₂, which should shift nothing, yet its vacuum step lies 0.26 ± 0.05 V from that of the stack with no layer, for an unknown cause. So the zero of these shifts is unsure by about that much, and those from the blank were mostly more negative than the measured ones.", "threshold_shift_of_all_cells_V": {"mean": -0.002, "standard_error": 0.066, "cells": 128, "mean_from_the_stack_with_no_layer": 0.263}, "r2SCAN": {"vacuum_step_hafnia_less_silica_eV": -1.537, "slab_gap_eV": 3.038, "highest_filled_state_shares": {"O": 0.93, "Si": 0.0, "Hf": 0.04, "Ta": 0.0, "Ti": 0.02}, "lowest_empty_state_shares": {"O": 0.21, "Si": 0.0, "Hf": 0.03, "Ta": 0.01, "Ti": 0.75}, "threshold_shift_V": -0.123, "largest_force_left_eV_per_angstrom": 0.102, "dopants": {"Ta": {"effective_coordination_number": 4.4, "oxygen_bond_angstrom": 1.901, "share_of_its_oxygens_on_Si": 0.4, "share_of_its_oxygens_on_Hf": 0.7}, "Ti": {"effective_coordination_number": 4.6, "oxygen_bond_angstrom": 1.884, "share_of_its_oxygens_on_Si": 0.24, "share_of_its_oxygens_on_Hf": 0.68}}, "Si_O_Si_bridges": 42, "oxygens_on_one_Si": 12, "O_O_bonds": 0}, "structure_from_the_learned_potentials": {"cell_angstrom": [10.5, 10.5, 29.0], "elements": "O O O O O O Si O O O O Si O Si O O O O O O Si Si O O O Si O O Si Si O O Si O O O Si Si O O O Si O Si O Si O O O O O Si Si Si O O Si Si O Si O Si O Si O O O Si O O O Si O Hf Hf O O Hf O Hf Hf O O Hf O O Hf O O O O O Hf Hf Hf O O O O O O Hf O Hf O O O Hf O Hf O Hf Hf Hf O O Hf O O O O O O Hf O O O O O O O O Hf O O O Hf Hf O O Hf Hf O O Ta Ti O O O O O O Ti Ti Ti O Ta Ti O O O O O O O O Ti O O", "tags": "0111001010010010101010111001010000101100101101000110011100100100110111011222112211222222211111112221222212221112211111212111122211211221212221111111111111111111111111111", "positions_angstrom": [[5.513, 0.102, 5.519], [9.512, 0.997, 9.977], [10.226, 5.572, 11.888], [6.25, 7.404, 10.596], [1.048, 9.253, 6.283], [4.401, 6.578, 8.408], [4.353, 3.494, 9.635], [0.268, 1.223, 5.478], [4.298, 4.676, 10.763], [9.171, 1.807, 7.464], [7.974, 6.078, 5.35], [6.98, 5.249, 14.229], [6.774, 4.021, 6.328], [9.333, 6.546, 8.092], [7.4, 1.636, 11.651], [2.059, 8.61, 8.597], [1.122, 7.616, 10.823], [5.366, 3.629, 8.41], [9.402, 6.673, 9.687], [2.837, 3.448, 8.97], [5.113, 7.692, 9.417], [8.251, 4.642, 6.129], [1.788, 4.832, 16.902], [8.197, 8.108, 12.552], [6.579, 6.089, 12.886], [6.03, 10.327, 8.534], [4.247, 4.987, 6.366], [6.338, 0.051, 10.06], [10.263, 1.562, 8.617], [2.293, 8.538, 10.182], [8.074, 7.434, 7.537], [4.642, 2.486, 6.111], [9.298, 1.867, 5.844], [9.106, 3.44, 5.407], [9.577, 2.824, 12.12], [2.879, 0.58, 6.018], [5.94, 1.185, 11.144], [3.242, 4.6, 11.999], [4.71, 0.629, 7.993], [7.489, 8.835, 5.423], [1.704, 0.986, 13.031], [4.408, 0.924, 6.403], [2.772, 6.073, 12.373], [2.011, 9.973, 12.716], [7.22, 0.104, 7.48], [6.672, 7.545, 12.191], [5.75, 8.758, 8.296], [9.016, 5.047, 7.518], [2.831, 7.26, 6.462], [1.948, 3.669, 11.422], [9.479, 0.098, 12.436], [1.318, 0.357, 6.399], [1.547, 7.996, 7.189], [1.516, 3.807, 9.822], [0.925, 8.907, 13.386], [1.154, 5.36, 9.626], [7.268, 7.373, 6.104], [4.265, 6.544, 6.786], [4.958, 0.507, 12.221], [5.257, 3.793, 6.797], [1.049, 0.831, 7.936], [4.98, 9.954, 13.448], [5.643, 7.14, 6.143], [7.098, 10.354, 5.868], [4.949, 2.253, 10.47], [3.864, 8.18, 10.343], [0.276, 7.023, 7.472], [9.04, 1.386, 11.537], [3.781, 6.225, 14.791], [0.316, 2.96, 9.232], [8.124, 0.929, 5.206], [0.223, 6.301, 10.562], [4.383, 6.95, 17.466], [0.348, 1.843, 23.363], [0.348, 7.098, 23.361], [5.601, 2.996, 23.785], [8.412, 10.212, 14.846], [7.122, 0.44, 16.181], [9.102, 8.247, 23.786], [9.099, 9.683, 22.257], [8.993, 3.27, 18.159], [9.125, 9.851, 20.168], [2.093, 8.245, 23.787], [7.348, 7.099, 23.366], [7.348, 0.594, 21.777], [3.847, 0.593, 21.775], [2.098, 4.432, 22.264], [5.599, 8.247, 23.794], [9.099, 5.805, 23.735], [7.238, 4.526, 18.098], [5.603, 0.325, 14.645], [2.037, 9.816, 20.154], [2.22, 7.124, 13.98], [3.746, 0.555, 19.553], [7.325, 0.537, 19.698], [9.133, 7.274, 19.981], [7.352, 3.32, 21.97], [3.848, 5.845, 21.779], [0.351, 5.836, 21.782], [3.313, 9.718, 18.059], [0.35, 3.31, 21.972], [3.848, 7.096, 23.366], [5.595, 0.556, 23.731], [2.097, 9.68, 22.256], [8.584, 4.898, 14.221], [0.348, 8.56, 21.963], [2.101, 5.803, 23.736], [5.6, 4.436, 22.26], [1.72, 4.58, 20.034], [5.453, 3.443, 18.091], [5.679, 4.81, 20.153], [5.598, 9.684, 22.262], [9.102, 4.434, 22.264], [7.511, 5.911, 19.637], [8.019, 7.305, 17.786], [6.169, 2.03, 19.263], [2.163, 3.371, 18.488], [7.876, 10.018, 17.998], [2.096, 2.992, 23.793], [0.636, 3.335, 14.261], [3.849, 3.318, 21.975], [9.658, 7.845, 15.146], [9.146, 4.642, 20.112], [4.199, 6.296, 19.642], [4.548, 4.212, 16.256], [9.097, 0.553, 23.73], [3.849, 8.567, 21.977], [0.348, 0.586, 21.778], [3.369, 9.397, 13.518], [5.967, 7.223, 19.217], [7.347, 5.846, 21.782], [9.959, 5.128, 17.788], [0.268, 0.927, 19.657], [9.099, 2.995, 23.79], [5.596, 5.805, 23.734], [1.952, 7.329, 16.11], [7.349, 1.85, 23.359], [0.259, 6.001, 19.575], [7.347, 8.567, 21.975], [2.097, 0.551, 23.728], [3.847, 1.846, 23.36], [0.18, 6.364, 16.219], [8.946, 1.897, 19.698], [2.131, 9.865, 11.104], [9.344, 9.08, 13.718], [4.884, 2.879, 15.089], [0.242, 7.54, 18.063], [6.641, 6.213, 15.549], [8.306, 1.974, 16.877], [0.291, 9.92, 18.276], [6.153, 9.028, 16.432], [3.79, 2.157, 18.27], [9.211, 8.676, 18.635], [3.336, 5.772, 16.457], [1.881, 8.795, 18.564], [3.643, 3.638, 13.259], [6.264, 7.358, 17.025], [9.988, 4.296, 13.193], [6.212, 3.833, 14.209], [5.738, 8.594, 13.006], [2.064, 1.816, 19.942], [5.526, 10.071, 20.123], [3.155, 2.079, 15.209], [5.817, 2.088, 16.475], [3.826, 4.738, 18.495], [0.745, 5.877, 14.326], [2.168, 2.538, 13.823], [2.304, 7.171, 19.477], [0.39, 2.462, 18.15]]}, "structure_after_r2SCAN": {"cell_angstrom": [10.5, 10.5, 29.0], "elements": "O O O O O O Si O O O O Si O Si O O O O O O Si Si O O O Si O O Si Si O O Si O O O Si Si O O O Si O Si O Si O O O O O Si Si Si O O Si Si O Si O Si O Si O O O Si O O O Si O Hf Hf O O Hf O Hf Hf O O Hf O O Hf O O O O O Hf Hf Hf O O O O O O Hf O Hf O O O Hf O Hf O Hf Hf Hf O O Hf O O O O O O Hf O O O O O O O O Hf O O O Hf Hf O O Hf Hf O O Ta Ti O O O O O O Ti Ti Ti O Ta Ti O O O O O O O O Ti O O", "tags": "0111001010010010101010111001010000101100101101000110011100100100110111011222112211222222211111112221222212221112211111212111122211211221212221111111111111111111111111111", "positions_angstrom": [[5.513, 0.102, 5.519], [9.468, 1.025, 9.961], [10.15, 5.536, 11.807], [6.218, 7.351, 10.548], [1.048, 9.253, 6.283], [4.401, 6.578, 8.408], [4.351, 3.489, 9.629], [0.268, 1.223, 5.478], [4.305, 4.678, 10.747], [9.171, 1.807, 7.464], [7.974, 6.078, 5.35], [6.956, 5.214, 14.177], [6.774, 4.021, 6.328], [9.333, 6.546, 8.092], [7.345, 1.634, 11.69], [2.059, 8.61, 8.597], [1.13, 7.59, 10.839], [5.366, 3.629, 8.41], [9.396, 6.711, 9.676], [2.837, 3.448, 8.97], [5.092, 7.698, 9.399], [8.251, 4.642, 6.129], [1.529, 4.72, 16.647], [8.135, 8.119, 12.389], [6.634, 6.012, 12.79], [6.03, 10.327, 8.534], [4.247, 4.987, 6.366], [6.406, 0.077, 10.031], [10.263, 1.562, 8.617], [2.28, 8.531, 10.174], [8.074, 7.434, 7.537], [4.642, 2.486, 6.111], [9.298, 1.867, 5.844], [9.106, 3.44, 5.407], [9.516, 2.845, 12.085], [2.879, 0.58, 6.018], [5.917, 1.161, 11.118], [3.232, 4.622, 11.963], [4.71, 0.629, 7.993], [7.489, 8.835, 5.423], [1.662, 0.998, 12.953], [4.408, 0.924, 6.403], [2.77, 6.097, 12.314], [1.913, 9.977, 12.648], [7.22, 0.104, 7.48], [6.632, 7.484, 12.127], [5.75, 8.758, 8.296], [9.016, 5.047, 7.518], [2.831, 7.26, 6.462], [1.932, 3.692, 11.405], [9.452, 0.12, 12.384], [1.318, 0.357, 6.399], [1.547, 7.996, 7.189], [1.509, 3.817, 9.8], [0.828, 8.931, 13.335], [1.147, 5.368, 9.59], [7.268, 7.373, 6.104], [4.265, 6.544, 6.786], [4.891, 0.368, 12.062], [5.257, 3.793, 6.797], [1.049, 0.831, 7.936], [4.877, 9.856, 13.315], [5.643, 7.14, 6.143], [7.098, 10.354, 5.868], [4.934, 2.25, 10.474], [3.857, 8.207, 10.338], [0.276, 7.023, 7.472], [8.985, 1.41, 11.511], [3.653, 6.265, 14.736], [0.314, 2.961, 9.224], [8.124, 0.929, 5.206], [0.209, 6.296, 10.532], [4.061, 6.944, 17.344], [0.01, 1.722, 23.11], [0.011, 6.977, 23.108], [5.263, 2.875, 23.532], [8.196, 10.122, 14.684], [6.899, 0.389, 15.978], [8.764, 8.126, 23.533], [8.762, 9.562, 22.004], [8.721, 3.174, 17.886], [8.798, 9.746, 19.924], [1.756, 8.124, 23.534], [7.01, 6.978, 23.113], [7.01, 0.473, 21.524], [3.51, 0.472, 21.522], [1.761, 4.311, 22.012], [5.261, 8.126, 23.541], [8.761, 5.684, 23.482], [6.961, 4.385, 17.901], [5.436, 0.296, 14.486], [1.723, 9.708, 19.897], [2.11, 7.149, 13.879], [3.448, 0.488, 19.295], [6.971, 0.426, 19.466], [8.83, 7.17, 19.76], [7.014, 3.199, 21.717], [3.511, 5.724, 21.526], [0.014, 5.715, 21.529], [2.977, 9.69, 17.789], [0.012, 3.19, 21.719], [3.51, 6.975, 23.113], [5.258, 0.435, 23.478], [1.76, 9.56, 22.003], [8.583, 4.936, 14.31], [0.011, 8.439, 21.71], [1.764, 5.682, 23.483], [5.262, 4.315, 22.007], [1.386, 4.468, 19.807], [5.132, 3.394, 18.006], [5.353, 4.679, 19.889], [5.26, 9.563, 22.009], [8.764, 4.313, 22.01], [7.22, 5.805, 19.401], [7.692, 7.239, 17.606], [5.714, 1.874, 19.153], [1.833, 3.277, 18.249], [7.582, 9.957, 17.764], [1.759, 2.872, 23.54], [0.574, 3.331, 14.217], [3.511, 3.198, 21.722], [9.499, 7.79, 14.979], [8.838, 4.539, 19.876], [3.874, 6.242, 19.439], [4.416, 4.237, 16.134], [8.76, 0.432, 23.477], [3.512, 8.446, 21.724], [0.01, 0.466, 21.525], [3.269, 9.327, 13.404], [5.675, 7.116, 19.044], [7.01, 5.725, 21.529], [9.698, 5.028, 17.561], [-0.056, 0.82, 19.402], [8.761, 2.874, 23.537], [5.259, 5.684, 23.481], [1.704, 7.258, 15.982], [7.011, 1.729, 23.106], [-0.042, 5.907, 19.347], [7.01, 8.446, 21.722], [1.759, 0.43, 23.475], [3.51, 1.725, 23.108], [-0.079, 6.252, 15.986], [8.591, 1.781, 19.396], [2.051, 9.877, 11.042], [9.234, 9.076, 13.59], [4.79, 2.909, 14.99], [-0.076, 7.437, 17.832], [6.465, 6.192, 15.407], [8.106, 1.922, 16.553], [-0.028, 9.822, 18.018], [5.842, 8.972, 16.237], [3.458, 2.113, 18.025], [8.903, 8.569, 18.406], [3.078, 5.71, 16.333], [1.573, 8.713, 18.29], [3.622, 3.667, 13.231], [5.936, 7.312, 16.842], [9.942, 4.31, 13.158], [6.218, 3.785, 14.164], [5.662, 8.482, 12.97], [1.744, 1.705, 19.699], [5.19, 9.906, 19.876], [3.054, 2.073, 15.114], [5.598, 2.039, 16.383], [3.469, 4.697, 18.292], [0.655, 5.845, 14.123], [2.106, 2.559, 13.738], [1.978, 7.085, 19.245], [0.092, 2.33, 17.906]]}, "run_times": ["melt and quench of 2 cells with the learned potential PET-MAD, 64 runs (169 atoms): 2,321 to 8,262 s each on 4 vCPUs (AMD EPYC, Intel Xeon).", "r²SCAN relaxation, 128 runs (169 atoms): 108 to 1,834 s each on 16 vCPUs (AMD EPYC, Intel Xeon).", "HSE06 single point, 4 runs (169 atoms): 456 to 996 s each on 16 vCPUs (AMD EPYC, Intel Xeon)."]}